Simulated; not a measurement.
{"formula": "BaAg2ZnF8", "space_group": "P-1", "property": "electronic permittivity and Born charges", "method": {"name": "HSE06 perturbation theory, with the ions held, on the structure from r²SCAN, in its magnetic order", "program": "dft", "known_error": "In our tests of HSE06 on 15 magnetic insulators, beside four in which it gave no value or didn't finish, the electronic permittivity was typically 6% from the measured one, and no crystal's mean error was much over 10%, except in two compounds of Eu, whose values were 20 and 51% too high, but no tested crystal had a moment on a 4d or 5d metal."}, "notes": ["The indices and the reflectance, at normal incidence, hold well below the gap and above the vibrations, and the polarisability is by Clausius and Mossotti's relation. A single permittivity is a mean over directions, and the single index and the reflectance follow from the mean electronic permittivity. The principal indices are listed lowest first, and the birefringence is their spread.", "Tensors have x along a and y in the plane of a and b, and a Born tensor is that of the atom at its site's listed position, with a row for each direction of the field. An element's sites are numbered in the structure's order.", "The structure's stability wasn't tested in HSE06.", "The remaining notes are on the crystal's structure and ground state.", "r²SCAN can choose the wrong magnetic order, or give one to a crystal that really has none."], "caution": "Some of these results are doubtful; see the notes after them.", "values": {"electronic_permittivity": 2.71, "refractive_index": 1.65, "principal_refractive_indices": [1.499, 1.699, 1.73], "birefringence": 0.231, "reflectance_below_the_gap": 0.06, "electronic_polarisability_Å3_per_formula_unit": 15.8, "electronic_permittivity_tensor": [[2.67, -0.23, -0.21], [-0.23, 2.76, -0.25], [-0.21, -0.25, 2.69]], "born_charges_e": [{"site": "Ag", "mean": 2.15, "tensor": [[2.02, -0.37, -0.35], [-0.52, 2.25, -0.51], [-0.26, -0.4, 2.2]]}, {"site": "Ba", "mean": 2.77, "tensor": [[2.86, -0.06, -0.16], [0.03, 2.5, -0.12], [-0.18, -0.27, 2.93]]}, {"site": "Zn", "mean": 2.54, "tensor": [[2.47, -0.17, 0.08], [0.23, 2.85, 0], [-0.27, -0.17, 2.31]]}, {"site": "F1", "mean": -1.2, "tensor": [[-1.1, 0.59, 0.05], [0.5, -1.36, -0.11], [0.06, -0.12, -1.14]]}, {"site": "F2", "mean": -1.24, "tensor": [[-1.32, 0.63, -0.04], [0.54, -1.28, 0], [-0.01, -0.02, -1.11]]}, {"site": "F3", "mean": -1.13, "tensor": [[-1.07, -0.48, 0.13], [-0.45, -1.19, 0.27], [0.2, 0.27, -1.14]]}, {"site": "F4", "mean": -1.24, "tensor": [[-1.18, -0.24, 0.24], [-0.21, -1.1, 0.42], [0.23, 0.49, -1.43]]}]}, "structure": {"cell": {"a": 4.574, "b": 5.212, "c": 7.721, "alpha": 84.26, "beta": 91.31, "gamma": 87.13}, "sites": [["Ag", "2i", 0.4709, 0.4885, 0.2841], ["Ba", "1a", 0, 0, 0], ["Zn", "1b", 0, 0, 0.5], ["F", "2i", 0.1296, 0.7657, 0.3152], ["F", "2i", 0.1587, 0.7692, 0.7221], ["F", "2i", 0.3369, 0.2309, 0.4859], ["F", "2i", 0.4532, 0.2685, 0.9402]], "relaxed_in": "r²SCAN", "starting_structure": "a calculated one from the Alexandria database"}, "ground_state": {"method": "r²SCAN", "program": "dft", "energy_above_hull_meV_per_atom": 62, "magnetic_order": "antiferromagnetic"}, "notes_on_the_results": {"notes": ["Where the gap without exact exchange is narrow or closed, as it is here, HSE06's electronic permittivity can be far off.", "The remaining notes are on the crystal's structure and ground state.", "Without a U, the gap in r²SCAN of a compound with moments on an open d shell can be several times too narrow."]}, "run_times": {"this_property": ["HSE06 single point (24 atoms, 24 k-points, spin-polarised): 2.1 min on 16 vCPUs (Intel Xeon).", "HSE06 DFPT permittivity and Born charges with their ground state (24 atoms, 24 k-points, further k-points of its own for the field's response, spin-polarised): 20 min on 32 vCPUs (Intel Xeon).", "Together these used 11 vCPU-hours."]}}